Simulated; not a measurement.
{"formula": "Tb5O4(SeO3)2Cl3", "space_group": "C2/m", "property": "elastic stiffness", "method": {"name": "r²SCAN, from the stresses under strains of about 1% with the atoms relaxed, at 0 K", "program": "our DFT code", "known_error": "In our tests of r²SCAN on semiconductors and insulators without moments, the bulk modulus was typically 6% from the measured one (167 crystals), and the shear modulus 4%, mostly too high (57)."}, "notes": ["The constants are the independent ones, in Voigt's notation, with x along a and y in the plane of a and b.", "The first three moduli are a polycrystal's, as Hill's means of Reuss's and Voigt's bounds, and they give the sound speeds and the Debye temperature. The hydrostatic bulk modulus is a single crystal's, in the limit of zero pressure. The minimum conductivity is Cahill's estimate of what vibrations alone would carry in the same solid fully disordered, at high temperature, and isn't the crystal's.", "An elastically stable crystal can still have unstable vibrations.", "With 4f held in the core, any softening from those electrons' order or their response to a strain is left out. In our tests on 19 such crystals of trivalent lanthanides, eight of them elements, the bulk modulus was typically 4% from the measured one.", "The remaining notes are on the crystal's structure and ground state.", "Tb is calculated as trivalent, with its 4f electrons held in the core, so their moment and levels are left out. Its PAW file is pslibrary's, regenerated with an added f projector that was set by agreement with VASP.", "Tb's filled 4f level can really lie above the anions' bands, and narrow the gap greatly.", "The gap in r²SCAN is usually too narrow, unless a real 4f level lies inside it."], "caution": "Some of these results are doubtful; see the notes after them.", "values": {"bulk_modulus_GPa": 65.3, "shear_modulus_GPa": 29.9, "young_modulus_GPa": 77.8, "poisson_ratio": 0.3, "elastically_stable": true, "elastic_constants_GPa": {"C11": 147, "C12": 72.6, "C13": 31.1, "C22": 173, "C23": 25.5, "C33": 102, "C44": 15.9, "C55": 18.9, "C66": 46.5, "C15": 9.9, "C25": 10.6, "C35": 20.5, "C46": 8.7}, "density_g_per_cm3": 6.21, "hydrostatic_bulk_modulus_GPa": 54.9, "bulk_modulus_bounds_GPa": [54.9, 75.7], "shear_modulus_bounds_GPa": [23.9, 35.8], "universal_anisotropy_index": 2.9, "bulk_over_shear_modulus": 2.18, "young_moduli_along_x_y_z_GPa": [113, 135, 77.2], "linear_compressibilities_along_x_y_z_per_TPa": [3.79, 3.56, 10.9], "longitudinal_sound_speed_km_per_s": 4.11, "transverse_sound_speed_km_per_s": 2.19, "mean_sound_speed_km_per_s": 2.45, "debye_temperature_K": 288, "minimum_lattice_thermal_conductivity_W_per_m_K": 0.74}, "structure": {"cell": {"a": 12.186, "b": 5.455, "c": 9.811, "beta": 90.62}, "sites": [["Tb", "2a", 0, 0, 0], ["Tb", "4i", 0.2876, 0, 0.8961], ["Tb", "4i", 0.4012, 0, 0.235], ["Se", "4i", 0.0923, 0, 0.3159], ["Cl", "2d", 0, 0.5, 0.5], ["Cl", "4i", 0.1641, 0, 0.6497], ["O", "4i", 0.2257, 0, 0.2843], ["O", "8j", 0.0563, 0.2375, 0.2048], ["O", "8j", 0.1441, 0.2543, 0.9408]], "relaxed_in": "r²SCAN", "starting_structure": "a calculated one from the Materials Project"}, "ground_state": {"method": "r²SCAN", "program": "our DFT code", "energy_above_hull_meV_per_atom": 1, "magnetic_order_without_4f_moments": "none"}, "notes_on_the_results": {"notes": ["The crystal is so anisotropic that its polycrystal's moduli are only a rough guide."]}, "run_times": {"this_property": ["Our DFT code, r²SCAN relaxation in a fixed cell for the elastic constants, 9 runs (20 atoms, 72 k-points): from 21 s to 48 s (both of those: 6 steps) on 16 vCPUs (AMD EPYC), summing to 4.8 min."]}}